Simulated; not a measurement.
{"formula": "CdIn2Se4", "space_group": "I-42m", "property": "infrared spectrum", "method": {"name": "r²SCAN+rVV10, from the harmonic vibrations at Γ and the Born charges, with the response to a field in r²SCAN", "program": "dft", "known_error": "In our tests of r²SCAN on 200 measured infrared and Raman lines of 41 crystals, half of the frequencies were within 1.6% and nine in ten within 7%, soft ones worst, but no intensity was compared with a measurement."}, "notes": ["By symmetry, the optical modes are 2A1 + 2B1, seen in Raman spectra alone; 3B2 + 5E, seen in both Raman and infrared spectra; and A2, seen in neither.", "Only a few kinds of bond are examined in naming a mode's motion, so it may also stretch others.", "The lines are at their harmonic, transverse frequencies. Stability away from Γ wasn't calculated. Intensities are areas, averaged over directions and for a mole of the formula as it's written. A relative one has the largest as 100, and is null where symmetry forbids the line. Brackets give the direction of the field that is absorbed. Only the main shares of the kinetic energy are given.", "The remaining notes are on the crystal's structure and ground state.", "The gap in r²SCAN+rVV10 is typically 20 to 30% too narrow, by our tests."], "structure": {"cell": {"a": 5.789, "c": 11.852}, "sites": [["Cd", "2a", 0, 0, 0], ["In", "4d", 0, 0.5, 0.25], ["Se", "8i", 0.2226, 0.2226, 0.3845]], "relaxed_in": "r²SCAN+rVV10", "starting_structure": "a calculated one from the Materials Project"}, "values": {"infrared_active_lines": 8, "strongest_line_cm-1": 195, "its_intensity_km_per_mol": 421, "total_intensity_km_per_mol": 1168, "highest_polar_longitudinal_frequency_cm-1": 237, "lines": [{"frequency_cm-1": 55, "symmetry": "E (⊥ c)", "relative_intensity": 2, "raman_active": true, "kinetic_energy": "Se 37%, Cd 35%, In 28%"}, {"frequency_cm-1": 65, "symmetry": "B1", "relative_intensity": null, "raman_active": true, "kinetic_energy": "In 69%, Se 31%"}, {"frequency_cm-1": 79, "symmetry": "B2 (∥ c)", "relative_intensity": 9, "raman_active": true, "kinetic_energy": "Cd 60%, Se 36%"}, {"frequency_cm-1": 83, "symmetry": "E (⊥ c)", "relative_intensity": 1, "raman_active": true, "kinetic_energy": "In 48%, Se 47%"}, {"frequency_cm-1": 133, "symmetry": "A1", "relative_intensity": null, "raman_active": true, "kinetic_energy": "Se 100%"}, {"frequency_cm-1": 169, "symmetry": "E (⊥ c)", "relative_intensity": 77, "raman_active": true, "kinetic_energy": "Se 45%, Cd 40%, In 15%", "motion": "stretches Cd–Se"}, {"frequency_cm-1": 169, "symmetry": "B2 (∥ c)", "relative_intensity": 17, "raman_active": true, "kinetic_energy": "Se 77%, Cd 22%", "motion": "stretches Cd–Se"}, {"frequency_cm-1": 182, "symmetry": "A1", "relative_intensity": null, "raman_active": true, "kinetic_energy": "Se 100%"}, {"frequency_cm-1": 184, "symmetry": "A2", "relative_intensity": null, "raman_active": false, "kinetic_energy": "Se 100%", "motion": "stretches In–Se"}, {"frequency_cm-1": 195, "symmetry": "E (⊥ c)", "relative_intensity": 100, "raman_active": true, "kinetic_energy": "Se 57%, In 43%", "motion": "stretches In–Se"}, {"frequency_cm-1": 197, "symmetry": "E (⊥ c)", "relative_intensity": 17, "raman_active": true, "kinetic_energy": "Se 66%, In 31%", "motion": "stretches In–Se"}, {"frequency_cm-1": 215, "symmetry": "B2 (∥ c)", "relative_intensity": 54, "raman_active": true, "kinetic_energy": "In 61%, Se 38%", "motion": "stretches In–Se"}, {"frequency_cm-1": 218, "symmetry": "B1", "relative_intensity": null, "raman_active": true, "kinetic_energy": "Se 69%, In 31%", "motion": "stretches In–Se"}]}, "ground_state": {"method": "r²SCAN+rVV10", "program": "dft", "energy_above_hull_meV_per_atom": 0, "magnetic_order": "none"}, "notes_on_the_results": {"notes": ["The Born charges, as means over directions and each element's atoms, are 2.22 for Cd, 2.80 for In and −1.95 for Se. A line's dipole needn't follow from the mean Born charges, since their principal values run from −2.64 to −1.08 for Se."]}, "run_times": {"this_property": ["r²SCAN+rVV10 finite-difference Γ-point phonons with their ground state (7 atoms, 147 k-points): 88 s on 4 vCPUs (AMD EPYC 9R45).", "r²SCAN DFPT permittivity and Born charges with their ground state (7 atoms, 147 k-points, further k-points of its own for the field's response): 3.1 min on 4 vCPUs (Intel Xeon Platinum 8259CL).", "Together these used 18 vCPU-minutes."]}}